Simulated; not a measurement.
{"formula": "RbYbCoO3", "space_group": "Cmcm", "property": "band gap", "method": {"name": "HSE06, without phonons or spin–orbit coupling", "program": "dft", "known_error": "In our tests on 44 magnetic insulators of 3d metals, HSE06 missed the measured gap, mostly an edge of absorption, by 0.7 eV on average, and was usually too wide."}, "notes": ["Whether the gap is direct is judged in the zone of the magnetic cell, which is twice as large as the crystal's primitive cell and folds its bands.", "HSE06 can hold up moments and open a false gap in a compound that is really a metal, as many with one d electron or a mixed valence are.", "Excitations within a partly filled d shell can absorb light far below this gap.", "Spin–orbit coupling, which is left out, splits a partly filled f shell, and may change this gap markedly.", "The remaining notes are on the crystal's structure and ground state.", "r²SCAN binds trivalent Yb too weakly, by about 0.6 eV for each Yb atom beyond its usual error, and divalent YbCl₂ by 0.4, in our tests against measurement. It also puts Yb's filled 4f levels too high, which narrows the gap of a compound of divalent Yb or closes it.", "r²SCAN+U can choose the wrong magnetic order, or give one to a crystal that really has none."], "values": {"band_gap_eV": 3.58, "gap_type": "indirect, but nearly direct", "least_direct_gap_eV": 3.59, "band_gap_with_spin_orbit_eV": null, "sizes_of_the_largest_moments_within_atomic_spheres_μB": {"Co": 2.4, "Yb": 0.97}}, "structure": {"cell": {"a": 3.486, "b": 12.61, "c": 9.074}, "sites": [["Rb", "4c", 0, 0.2761, 0.25], ["Yb", "4a", 0, 0, 0], ["Co", "4c", 0, 0.5483, 0.25], ["O", "4c", 0, 0.9664, 0.25], ["O", "8f", 0, 0.3943, 0.554]], "relaxed_in": "r²SCAN+U (U = 2.3 eV on Co)", "starting_structure": "a guess, made by putting other elements into a known structure and scaling its cell"}, "ground_state": {"method": "r²SCAN+U", "program": "dft", "energy_above_hull_meV_per_atom": 59, "band_gap_eV": 0.52, "band_gap_with_spin_orbit_eV": 0.5, "magnetic_order": "antiferromagnetic"}, "notes_on_the_results": {"notes": ["HSE06 with spin–orbit coupling isn't set up here for magnets. The change that the coupling makes in r²SCAN+U would leave a gap of 3.56 eV, but what it does to this partly filled shell there needn't hold in HSE06."]}, "run_times": {"this_property": ["HSE06 single point with band energies (24 atoms, 20 k-points, bands at 6 k-points, spin-polarised): 58 min on 16 vCPUs (Intel Xeon)."]}}